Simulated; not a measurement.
{"formula": "SrAl12O19", "space_group": "P6_3/mmc", "property": "Seebeck coefficient against doping and temperature", "of": {"carriers": "holes"}, "method": {"name": "Boltzmann equation at a constant relaxation time, on HSE06's bands with spin–orbit coupling, as our own script fitted them to its levels and r²SCAN's", "program": "The DFT code and BoltzTraP2 26.3.1", "known_error": "In our only tests with gaps over 1 eV in r²SCAN, on three oxides and TiCoSb, whose gaps reach 2.2 eV, it fell short of all 14 measured coefficients, typically by a third. Our checks add no k-points between the lines that a note describes, so a value can occasionally be off by several times what they show, above all where many bands cross near an edge, as in a supercell."}, "notes": ["Each mass is that of one parabolic band with as many holes and the same conductivity or Seebeck coefficient.", "While one sign of carrier conducts, the coefficient depends on how the relaxation time changes with energy, and not on its length. The second set of values has scattering in proportion to the density of states, which in doped crystals missed measurements by more, nearly always falling short, and sometimes had the wrong sign.", "The highest power factor is sought among the dopings of 10¹⁷ to 10²¹ per cm³ that give the coefficient the carriers' own sign, and leave the Fermi level within 0.5 eV of the gap.", "Doping only moves the Fermi level in the static crystal's bands, which is crude at 10²¹ per cm³. Phonon drag and polarons are left out, and whether the crystal can be so doped or so heated isn't calculated.", "The remaining notes are on the crystal's structure and ground state.", "The gap in r²SCAN is typically 20 to 30% too narrow, by our tests."], "caution": "Some of these results are doubtful; see the notes after them.", "structure": {"cell": {"a": 5.572, "c": 21.923}, "sites": [["Sr", "2c", "1/3", "2/3", 0.25], ["Al", "2a", 0, 0, 0], ["Al", "2b", 0, 0, 0.25], ["Al", "4f", "1/3", "2/3", 0.5284], ["Al", "4f", "1/3", "2/3", 0.6906], ["Al", "12k", 0.1682, 0.3364, 0.1088], ["O", "4e", 0, 0, 0.1495], ["O", "4f", "1/3", "2/3", 0.0543], ["O", "6h", 0.8184, 0.6368, 0.25], ["O", "12k", 0.1548, 0.3096, 0.552], ["O", "12k", 0.4976, 0.9952, 0.1482]], "relaxed_in": "r²SCAN", "starting_structure": "a calculated one from the Materials Project"}, "values": {"net_doping_per_cm3": [1e+18, 1e+19, 1e+20, 1e+21], "seebeck_coefficient_microvolt_per_K": {"300 K": [566, 367, 170, 11], "600 K": [624, 426, 228, 48], "900 K": [672, 474, 277, 97]}, "seebeck_coefficient_with_scattering_by_density_of_states_microvolt_per_K": {"300 K": [553, 354, 155, -36], "600 K": [600, 402, 202, -2], "900 K": [638, 440, 241, 41]}, "seebeck_coefficient_by_axis_microvolt_per_K": {"a": {"300 K": [566, 367, 170, 9], "600 K": [623, 424, 226, 42], "900 K": [667, 469, 271, 86]}, "c": {"300 K": [null, null, null, null], "600 K": [null, null, null, null], "900 K": [null, null, null, null]}}, "conductivity_over_relaxation_time_1e18_per_ohm_m_s": {"300 K": [0.016, 0.16, 1.5, 7.6], "600 K": [0.012, 0.12, 1.1, 6.1], "900 K": [0.0079, 0.078, 0.74, 4.7]}, "conductivity_over_relaxation_time_by_axis_1e18_per_ohm_m_s": {"a": {"300 K": [0.024, 0.24, 2.3, 11], "600 K": [0.018, 0.18, 1.7, 8.9], "900 K": [0.012, 0.12, 1.1, 6.7]}, "c": {"300 K": [null, null, null, null], "600 K": [null, null, null, null], "900 K": [null, null, null, null]}}, "fermi_level_below_the_valence_band_top_eV": {"300 K": [-0.12, -0.06, 0.01, 0.17], "600 K": [-0.28, -0.17, -0.04, 0.14], "900 K": [-0.48, -0.3, -0.12, 0.1]}, "conductivity_mass_in_electron_masses": {"300 K": [1.7, 1.8, 1.8, 3.7], "600 K": [2.4, 2.4, 2.5, 4.6], "900 K": [3.6, 3.6, 3.8, 6.0]}, "seebeck_mass_in_electron_masses": {"300 K": [1.8, 1.7, 1.6, 0.36], "600 K": [1.4, 1.4, 1.3, 0.82], "900 K": [1.3, 1.3, 1.3, 1.2]}, "highest_power_factor_over_relaxation_time_1e10_W_per_m_K2_s": {"300 K": 4.5, "600 K": 6.2, "900 K": 6.9}, "doping_at_that_power_factor_per_cm3": {"300 K": 9e+19, "600 K": 2e+20, "900 K": 3e+20}, "seebeck_coefficient_at_that_power_factor_microvolt_per_K": {"300 K": 177, "600 K": 189, "900 K": 191}, "gap_of_these_bands_eV": 6.55}, "ground_state": {"method": "r²SCAN", "program": "dft", "energy_above_hull_meV_per_atom": 0, "magnetic_order": "none"}, "notes_on_the_results": {"notes": ["The bands are r²SCAN's, corrected by a fit to HSE06's own levels at 32 k-points. Near the edges the fit misses a point that is left out of it by about 1 meV, on average.", "The bands have a gap of 6.55 eV, against a gap of 5.56 eV in r²SCAN with spin–orbit coupling.", "The sums count the calculated bands' states within 1.2 eV of the band edges, with BoltzTraP2's limit on the Fermi function's argument (fd._FD_XMAX) set to 60. For the second set, our script finds the mean squared velocity at each energy in bins of 0.005 meV, on up to eight randomly shifted k-meshes.", "BoltzTraP2 interpolated the bands from 117 k-points that symmetry leaves distinct, and misses further points near the edges by about 1 meV. The crystal's lattice planes lie up to 21.9 Å apart, so each k-point near a band edge was put on a line of 16 across the zone, at right angles to those planes. As a check, the sums were repeated with lines of half as many, and with a Fourier series that is smoother from one line to the next, each time with other random shifts. That changes the given tables of Seebeck coefficients and conductivities by 5% or less, with a coefficient's size taken as at least 86 μV/K and at most 500. Any that it changes by over 5%, or doesn't give, is null, as is an axis's coefficient wherever its conductivity is. So is any mass or power factor that rests on one, or itself changes by over 10%, or whose best doping isn't settled. The values along an axis are null wherever it conducts under 2% as well as the best, since the fit's errors of a few meV can exceed the bands' own dispersion along it.", "The values without an axis are for grains of all orientations side by side. It can conduct under 5% as well along c as it does at best, so the coefficient there is of little use."]}, "run_times": {"this_property": ["r²SCAN+SOC single point with band energies, 6 runs (64 atoms, 32 k-points): from 36 s (bands at 3 k-points) to 4.1 min (bands at 46 k-points) on 16 vCPUs, summing to 11 min.", "Gaussian-process model of a hybrid's correction to the bands, 3 runs: 2 s each on 4 vCPUs (AMD EPYC), summing to 6 s.", "HSE06+SOC single point with band energies, 5 runs (64 atoms, 9 k-points, light settings): from 9.6 min to 15 min (both of those: bands at 6 k-points) on 8 vCPUs (AMD EPYC), summing to 63 min.", "BoltzTraP2, band interpolation and Boltzmann transport, 3 runs (64 atoms, 20 bands): from 11 s (65 irreducible k-points) to 28 s (117 irreducible k-points) on 4 vCPUs (AMD EPYC), summing to 58 s.", "Together these used 11 vCPU-hours."]}}